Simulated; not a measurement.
{"formula": "Fe2(TeO3)Cl2", "space_group": "P2_1/m", "property": "altermagnetism and spin splitting", "method": {"name": "r²SCAN+U+rVV10 (U = 2.5 eV on Fe)", "program": "dft", "known_error": "Its classing of a given order agreed with a second analysis for all 137 antiferromagnets in our tests, so it is as sure as the calculated order and structure."}, "notes": ["These values belong to the calculated collinear order, which may well not be the real one, and another order would have others.", "In the calculated order, spins are opposed in all of the Fe1–Fe2 pairs at 2.99 Å and in none of the Fe1–Fe1 pairs at 3.37 Å. An element's sites are numbered as they come in the structure. The real crystal's pattern can be another.", "The values leave out spin–orbit coupling.", "The remaining notes are on the crystal's structure and ground state.", "In our tests on oxides, the gap in r²SCAN with a U missed measured ones by 0.5 eV on average, and was about as often too wide as too narrow.", "r²SCAN+U+rVV10 can choose the wrong magnetic order, or give one to a crystal that really has none."], "values": {"is_altermagnet": false, "largest_spin_moment_within_a_sphere_μB": 3.41, "best_other_order_less_best_altermagnet_meV_per_magnetic_atom": -11}, "structure": {"cell": {"a": 5.141, "b": 6.732, "c": 8.122, "beta": 105.84}, "sites": [["Fe", "2a", 0, 0, 0], ["Fe", "2e", 0.2677, 0.25, 0.7886], ["O", "2e", 0.2695, 0.25, 0.0784], ["O", "4f", 0.2447, 0.5406, 0.8417], ["Te", "2e", 0.6047, 0.25, 0.2567], ["Cl", "2e", 0.1644, 0.25, 0.4853], ["Cl", "2e", 0.7492, 0.25, 0.7822]], "relaxed_in": "r²SCAN+U+rVV10 (U = 2.5 eV on Fe)", "starting_structure": "a guess, made by putting other elements into another crystal's structure, and relaxing or resizing it with learned potentials"}, "ground_state": {"method": "r²SCAN+U+rVV10", "program": "dft", "energy_above_hull_meV_per_atom": 5, "magnetic_order": "antiferromagnetic"}, "notes_on_the_results": {"notes": ["It isn't an altermagnet, since a translation takes one spin's atoms to the other's, which makes the two spins' bands the same at every k-point. Of the orders that were searched, the best altermagnet lies 11 meV per Fe higher. That compares the best order of each sort on the structure and k-points of the search's rougher runs, and so leaves out what each gains by relaxing."]}}